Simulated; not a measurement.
{"formula": "TiMnCo2Ir2Ga2", "space_group": "P-4m2", "property": "phonon-limited electrical resistivity", "method": {"name": "Harmonic phonons and their coupling to each spin's electrons by linear response in PBEsol, without spin–orbit coupling, and then the Boltzmann equation with the spins held in the ground state's order, whose result our own script scales to the converged plasma energies", "program": "dft", "known_error": "It leaves out magnons and disorder of the spins, and in our tests it gave 0.24 to 0.79 times the measured resistivities of seven magnets that are ordered at 300 K, and Fe's current a polarisation of 21%, against 77% measured in a film (arXiv:2412.20531)."}, "notes": ["Co and Ir are ordered here on sites with like surroundings, over which a real sample may mix them at random. The resistivity is the ordered model's. Scattering by disorder is left out, and can far outweigh the phonons', so the disordered alloy's may be many times higher.", "The mesh of phonons stands for a supercell 12 Å wide.", "Magnons and disorder of the spins are left out. They add to the resistivity and mix the two spins' currents, the more so the nearer the ordering temperature is, which isn't calculated here. Spin–orbit coupling, which mixes the spins, is left out too, and may matter with Ir.", "A magnet's phonons are interpolated plainly, with no correction from the mesh for the Fermi surface, which can put λ a fifth or more off.", "These numbers are for spins that are held in order, which can itself make directions differ. If the real crystal orders only below 300 K, or not at all, then at 300 K its current isn't polarised, and any disordered moments may scatter more than the phonons do.", "It's in PBEsol since we don't run r²SCAN's linear response on magnets.", "The remaining notes are on the crystal's structure and ground state.", "r²SCAN can give a metal moments that are too large, or that the real one lacks, and can choose the wrong order."], "caution": "Some of these results are doubtful; see the notes after them.", "structure": {"cell": {"a": 4.169, "c": 6.062}, "sites": [["Ti", "1a", 0, 0, 0], ["Mn", "1c", 0.5, 0.5, 0.5], ["Co", "2g", 0, 0.5, 0.2542], ["Ir", "2g", 0, 0.5, 0.7493], ["Ga", "1b", 0.5, 0.5, 0], ["Ga", "1d", 0, 0, 0.5]], "relaxed_in": "r²SCAN", "starting_structure": "a calculated one from the Open Quantum Materials Database"}, "values": {"resistivity_300K_microohm_cm": 26, "resistivity_by_axis_300K_microohm_cm": {"a": 23, "c": 34}, "current_weighted_mean_free_path_300K_nm": null, "size_of_the_currents_spin_polarisation_percent": null, "carriers_by_spin": {"majority": {"plasma_energy_eV": 2.2, "states_at_fermi_level_per_eV_per_atom": 0.17, "electron_phonon_coupling_lambda": 0.21, "transport_electron_phonon_coupling": 0.21}, "minority": {"plasma_energy_eV": 0.6, "states_at_fermi_level_per_eV_per_atom": 0.016, "electron_phonon_coupling_lambda": 0.019, "transport_electron_phonon_coupling": 0.018}}}, "ground_state": {"method": "r²SCAN", "program": "dft", "energy_above_hull_meV_per_atom": 0, "magnetic_order": "ferromagnetic"}, "notes_on_the_results": {"notes": ["The values aren't for the structure given, but for the one to which it relaxes again in PBEsol, where its volume is 2.4% smaller. The moments within its atoms' spheres are 17% below the ground state's, and its net moment is 5.02 μB per formula unit, against the ground state's 5.18.", "The resistivity that is given without an axis is the inverse of the conductivity's mean over directions, any mean free path is a mean too, and each plasma energy a root mean square. The mean free path, weighted by the current, comes out at 47.6 nm.", "The current is shared between the spins by Ziman's formula, as if only phonons scattered, and no collision flipped a spin. Its polarisation is then +1% in the mean over directions, and runs from −12% to +6% with the direction.", "One spin has only small pockets, whose carriers have few states of that spin to scatter to. By Ziman's formula they carry 49% of the current and give 91% of the mean free path, and the other spin's own path is 7.63 nm. Such pockets depend much on the functional, and collisions that flip a spin would shorten their carriers' paths most. The resistivity rests on them too, and may be far too low. So the mean free path and the polarisation aren't among the values.", "Any mean free path isn't scaled to the converged plasma energies, and its convergence wasn't checked. With an eighth of the points on the mesh for the Fermi surface, the resistivity differs by up to 5%. For any spin that carries much of the current, the full mesh's density of states is within 3% of the converged one. The phonons' own mesh wasn't refined. At q = (0.5, 0, 0), q = (0.5, 0, 0.5), q = (0.5, 0.5, 0) and q = (0.5, 0.5, 0.5) in the reciprocal axes of the cell that is given, where a distortion would double the primitive cell, the phonons are merely interpolated, so an instability there could be missed."]}, "run_times": {"this_property": ["PBEsol single point, 2 runs (8 atoms, spin-polarised): 9 s (96 k-points) and 44 s (864 k-points) on 4 vCPUs (Intel Xeon).", "PBEsol relaxation (8 atoms, 384 k-points, spin-polarised, 5 steps): 36 s on 4 vCPUs (Intel Xeon).", "PBEsol DFPT electron–phonon coupling with its ground state and Boltzmann resistivity (8 atoms, 486 k-points, 18-point q-mesh, 9,216-point fine k- and q-mesh, spin-polarised): 43 min on 60 vCPUs (Intel Xeon).", "Together these used 43 vCPU-hours."]}}